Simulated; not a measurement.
{"formula": "KF", "space_group": "Fm-3m", "property": "relaxed structure and ground state", "method": {"name": "PBE", "program": "dft", "in_general": "The crystal is relaxed with density functional theory in a plane-wave PAW code, using PBE, a GGA functional, with spin. DFT starts from a learned potential's guess (PET-MAD or PET-OMat) where that lies near the starting structure, and from the starting structure too where the guess goes far. A few collinear magnetic orders are tried wherever a moment survives, and the relaxation keeps the starting symmetry unless such an order lowers it. All this is at 0 K, for perfectly ordered crystals, without zero-point energy, spin–orbit coupling, a Hubbard U or long-range dispersion forces."}, "structure": {"cell": {"a": 5.421}, "sites": [["K", "4a", 0, 0, 0], ["F", "4b", 0.5, 0.5, 0.5]], "relaxed_in": "PBE", "starting_structure": "a measured one from the Crystallography Open Database", "before_relaxation": {"space_group": "Fm-3m", "cell": {"a": 5.347}, "sites": [["K", "4a", 0, 0, 0], ["F", "4b", 0.5, 0.5, 0.5]]}}, "values": {"volume_Å3_per_atom": 19.91, "density_g_per_cm3": 2.42, "formation_energy_eV_per_atom": -2.712, "band_gap_eV": 5.96, "least_direct_gap_eV": 5.96, "magnetic_order": "none"}, "measured": ["Measured at an unlisted temperature: a = 5.347 Å (Wyckoff, Crystal Structures, volume 1, 1963; COD 9008652). The relaxed volume is 4.2% larger."], "notes_on_the_results": {"notes": ["Relaxed KF: space group Fm-3m, 2 atoms in the primitive cell, 19.91 Å³ per atom, 2.42 g/cm³", "Neighbours: K has 6 F at 2.71 Å [KF₆ octahedron]. F has 6 K at 2.71 Å. The shortest K–K distance is 3.83 Å.", "Formation energy: −2.712 eV per atom, from bcc K (space group Im-3m) and F₂ molecules.", "Magnetism: no moments survive from a start with parallel spins.", "Band gap (PBE): 5.96 eV, direct, at Γ."]}, "run_times": {"this_calculation": ["PBE single point, 2 runs (2 atoms): 1 s (1,024 k-points) and 2 s (6×6×6 k-mesh, spin-polarised) on 4 vCPUs (Intel Xeon).", "PBE relaxation (2 atoms, 6×6×6 k-mesh, 4 steps): 3 s on 4 vCPUs (Intel Xeon).", "PBE single point with band energies, 2 runs (2 atoms, 6×6×6 k-mesh): 1 s (bands at 68 k-points) and 2 s (bands at 2 k-points) on 4 vCPUs (Intel Xeon).", "Together these used 36 vCPU-seconds."]}}